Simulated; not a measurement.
{"formula": "Gd(IO3)3", "space_group": "P2_1/c", "property": "band gap", "method": {"name": "HSE06, without phonons or spin–orbit coupling, but for the values that name the coupling", "program": "dft", "known_error": "In our tests on crystals other than halides to which it gave 4 to 6 eV, HSE06 missed 14 measured band gaps by 0.4 eV on average, nearly always too narrow, and 28 edges of absorption by as much, either way."}, "notes": ["That is with the moments along c, and is only an estimate, since a magnet's band edges may be other states in the two methods.", "Coordinates of k are in the reciprocal axes of the conventional cell.", "The remaining notes are on the crystal's structure and ground state.", "r²SCAN can choose the wrong magnetic order, or give one to a crystal that really has none."], "caution": "The crystal's structure or ground state is in some doubt; see the notes after the results.", "structure": {"cell": {"a": 8.782, "b": 6.007, "c": 16.628, "beta": 114.61}, "sites": [["Gd", "4e", 0.1444, 0.2174, 0.102], ["I", "4e", 0.0744, 0.1858, 0.3545], ["I", "4e", 0.3574, 0.6458, 0.5216], ["I", "4e", 0.4182, 0.5964, 0.8012], ["O", "4e", 0.0579, 0.0565, 0.6924], ["O", "4e", 0.0923, 0.6081, 0.6697], ["O", "4e", 0.112, 0.1144, 0.4669], ["O", "4e", 0.1307, 0.6165, 0.4896], ["O", "4e", 0.3409, 0.588, 0.8869], ["O", "4e", 0.3429, 0.1771, 0.2557], ["O", "4e", 0.3552, 0.0733, 0.9435], ["O", "4e", 0.3653, 0.0087, 0.6352], ["O", "4e", 0.3973, 0.027, 0.1186]], "relaxed_in": "r²SCAN", "starting_structure": "a calculated one from the Materials Project"}, "values": {"band_gap_eV": 4.99, "gap_type": "direct", "valence_top_at": "Γ", "conduction_bottom_at": "Γ", "least_direct_gap_eV": 4.99, "band_gap_with_spin_orbit_eV": 4.9}, "ground_state": {"method": "r²SCAN", "program": "dft", "energy_above_hull_meV_per_atom": 0, "band_gap_eV": 3.99, "band_gap_with_spin_orbit_eV": 3.91, "magnetic_order": "ferromagnetic", "kind_of_order_is_decided_in_this_method": false}, "notes_on_the_results": {"notes": ["Both edges belong to the majority spin.", "The conduction bands are as low at the zone-boundary point k = (0.5, 0, 0), to within 0.01 eV.", "The gap with spin–orbit coupling is HSE06's, less the 0.09 eV that the coupling takes from the gap in r²SCAN on this structure.", "The remaining notes are on the crystal's structure and ground state.", "The magnetic order is undecided, since the lowest states are too close to rank with confidence."]}, "run_times": {"this_property": ["HSE06 single point with band energies (52 atoms, 9 k-points, bands at 9 k-points, spin-polarised): 3.0 min on 32 vCPUs (Intel Xeon)."]}}